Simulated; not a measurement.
{"what": "the Zr 3d, Hf 4f and O 1s XPS lines at a defect", "defect": "a vacancy of O", "place": "3.8 Å from the electrode's outer plane at interface 2, in the orthorhombic Hf₀.₅Zr₀.₅O₂", "stack": "orthorhombic Hf₀.₅Zr₀.₅O₂ between TiN(111) electrodes with 5.6 more O per nm²", "series": ["XPS lines: A vacancy of O (3-fold in the interior), in a stack of orthorhombic Hf₀.₅Zr₀.₅O₂ between TiN(111) electrodes with 5.6 more O per nm², by its depth"], "model": "The clean cell has 374 atoms and an area of 160 Å², with sides of 15.2 and 10.5 Å. It repeats the electrode and the oxide with no vacuum, so it's a shorted capacitor with two interfaces, whose outer planes of metal are 18.1 Å apart. The electrode is 7 atomic planes of rock-salt TiN(111), ending in Ti. It's strained by +1.6% and +1.3% in the plane, to fit the oxide, which has r²SCAN's lattice. The oxide has 9 O atoms beyond its formula for each interface. Its interior is polarised across the layers, from interface 2 towards interface 1, and its planes of Hf and Zr alternate. From interface 1 to 2, its planes of 12 cations have 20, 24, 25, 24, 24, 24 and 21 O atoms before, between and after them. The oxide's first layer at interface 1 is polarised the other way, which makes a head-to-head wall about 5 Å in, with an extra O atom. The learned potential PET-MAD annealed its faces from 2200 K, with springs that kept the electrode whole and the layers from mixing. r²SCAN took the lowest of 3 such stacks, tried 14 local disturbances on it (none of the last round lowered it by over 0.06 eV), and relaxed its atoms and period. It is one model, and a real interface has many structures. The Zr atoms at the head-to-head wall can trap electrons, which then count in the charge state of a defect beside them.", "method": "XPS binding energies by ΔSCF in VASP 6.6.1, with plane waves to 420 eV and PAW potentials, in the meta-GGA r²SCAN, the meta-GGA LAK and the GGA PBEsol, each self-consistent. A binding energy is the total energy with one core electron taken from one atom, less the ground state's, with the atoms held. The valence electrons relax about the hole. The hole is spherical and has no spin, and the other core electrons are frozen, so there are no multiplets, spin–orbit splittings, satellites or widths. The structures were relaxed beforehand in our DFT code's r²SCAN. The runs have the one k-point (¼, ¼, 0), 0.2 eV of Gaussian smearing and no spin. The electron goes to the Fermi level, so the cell stays neutral. The hole's periodic images are removed by this study's own model of a Gaussian charge between grounded plates, with the oxide's calculated optical permittivity. The metal's electrons screen the hole, partly on its own atom, whose gain is counted in the bands within about 1 eV of the Fermi level. Holes are made only in the metal and within about 5.5 Å of it, since in so small a cell a further one and its images can pull the oxide's conduction band down to the Fermi level. The defect has the lowest form that a search found near its site, from starts that were built by rule or proposed by learned potentials. It's named as it was built, and its bonds show what it became. Only a few of the added and near atoms have a hole. Most near ones were picked for a bond to an added atom or for the largest change of their potential in our DFT code, so they aren't typical. The Fermi level sets its charge. Its own images are removed by that model too, with the static permittivity and a charge that is fitted to the far atoms' levels. The PAW files are Hf_sv_GW, N, O, Ti_sv and Zr_sv. Where mixing didn't settle, a run went on by direct minimisation, and any error from FEXCP is that first try's.", "known_errors": "Against measurements, this study's HSE06 values (r²SCAN's at metals) were off on average by 0.32 eV (28.4%) in 55 shifts of atoms at interfaces or defects (with the right sign in 50 of the 51 of 0.3 eV or more), 0.33 eV (12.1%) in 16 shifts between layers (with the right sign in 16 of the 16 of 0.3 eV or more) and 0.42 eV (42% of a typical shift of 1 eV) in 38 lines counted from another element's or from a metal's Fermi level. Our marks are 25% with nine right signs in ten for each of the first two groups, and 0.5 eV for the third. By those, the first misses. Without GeO₂'s values, whose miss led us to change Ge's PAW file, the first group was 0.29 eV (26.6%) off, and the first misses. 49 more measured values have no calculated one. A measured peak's assignment to a bonding is itself often inferred, and some were measured on another shell, as Ga's and Ge's 3d. Of the shifts in the first two groups, O's 12 were 0.50 eV (32.1%) off. As a test of the frozen core, HSE06's shifts between gas molecules were set against all-electron ΔSCF in PySCF: Zr 3d was, in one shift, 0.09 eV (4%) too large; Hf 4f was, on average over 3 shifts, 0.29 eV (21%) too large; O 1s was, on average over 15 shifts, 0.02 eV (1%) off. The oxide's binding energies include this model's interface dipole, and are probably too high: against 18 measurements, such stacks' barriers for electrons in our DFT code's HSE06 were 0.8 eV off on average (25%) with oxidised interfaces and 1.3 eV (42%) with stoichiometric ones, mostly too low. In r²SCAN, in two stacks on Ru, a 4 × 4 mesh of k-points lowered the metal's line by 0.12 to 0.13 eV, which can be most of a metal atom's shift, and six of the oxide's by up to 0.06 eV (6% of a shift of 1 eV). In four stacks, twice the area moved eight of the oxide's lines by −0.07 to +0.12 eV. It raised most those whose hole draws part of an electron into the oxide, as happens where the barrier is low. ", "notes": ["The oxide's first layer at interface 1 is polarised the other way, which makes a head-to-head wall about 5 Å in, with an extra O atom. The Zr atoms at the head-to-head wall can trap electrons, which then count in the charge state of a defect beside them.", "No value is given where the hole and its periodic images pull an empty level of the oxide down to the Fermi level, and so draw electrons from the metal, which sudden photoemission need not do. That is so in r²SCAN, LAK and PBEsol for Hf299 in the clean stack, Hf303 in the clean stack, Hf308 in the clean stack, Zr199 in the clean stack, Zr193 in the clean stack, Zr194 in the clean stack, O186 in the clean stack, O174 in the clean stack, Hf304 in the clean stack and Hf304 with the defect, and in r²SCAN for Zr339 in the clean stack.", "A hole within 3.5 Å of the metal can take much of an electron from it. Its value is then that of this well-screened state, which lies up to about 1 eV under the poorly screened one, may hold only part of the line's intensity, and doesn't count in a mean line. That is so in LAK and PBEsol for Zr339 in the clean stack, and in r²SCAN, LAK and PBEsol for Zr339 with the defect."], "conventions": "A shift is positive where the binding energy is higher, and counts from a layer's mean line in the clean stack: Zr 3d, Hf 4f and O 1s from that of the orthorhombic Hf₀.₅Zr₀.₅O₂. A mean line is that of the layer's regular inner atoms, with their mean initial state and the mean screening of up to three of them. In the oxide they are those 3 to 5.5 Å from the metal, which screens them more than it would a thick film, and so unevenly that this zero is uncertain by a few tenths of an eV. A shift's initial-state part is that of the core's Kohn–Sham level in the ground state, and its final-state part is the rest, which comes from how the hole is screened. Each binding energy is calculated as a difference from the same line in a gas, and put on an absolute scale by the measured O 1s at 539.9 eV in H₂O (as given in Huang, J. Chem. Theory Comput., 20, 7990, 2024). A shift uses no measured value. Bader charges are our DFT code's, in r²SCAN, without the hole. Atoms keep their numbers in the clean stack. A depth counts from the plane that divides two layers, which an interface's own atoms can lie on either side of. Added atoms follow the last. A change is an atom's binding energy with the defect, less its own in the clean stack. Places in Å count from the defect's centre, with z across the layers.", "mean_lines_of_the_clean_stack": [{"line": "Hf 4f", "layer": "orthorhombic Hf₀.₅Zr₀.₅O₂", "inner_atoms": 12, "of_which_a_hole_counts_in_the_mean": 0, "shift_eV": "the zero", "standard_deviation_of_their_initial_state_shifts_in_PBEsol_eV": 0.11}, {"line": "Zr 3d", "layer": "orthorhombic Hf₀.₅Zr₀.₅O₂", "inner_atoms": 12, "of_which_a_hole_counts_in_the_mean": 0, "shift_eV": "the zero", "standard_deviation_of_their_initial_state_shifts_in_PBEsol_eV": 0.15}, {"line": "O 1s", "layer": "orthorhombic Hf₀.₅Zr₀.₅O₂", "inner_atoms": 49, "of_which_a_hole_counts_in_the_mean": 1, "shift_eV": "the zero", "O 1s binding energy from the Fermi level, eV": {"r²SCAN": 531.78, "LAK": 531.75, "PBEsol": 531.77}, "standard_deviation_of_their_initial_state_shifts_in_PBEsol_eV": 0.37, "part of the line that is screening by the other layers, in the continuum model, eV": -0.31}], "the_same_atoms_in_the_clean_stack": [{"atom": "Zr339", "place": "2.8 Å into the orthorhombic Hf₀.₅Zr₀.₅O₂ from the electrode's outer plane at interface 2", "bonds_angstrom": {"O325": 2.063, "O328": 2.116, "O351": 2.124, "O320": 2.127, "O356": 2.214, "O366": 2.315, "O316": 2.345}, "bader_charge": 2.66, "Zr 3d binding energy from the Fermi level, less that of gaseous ZrF₄ from the vacuum, eV": {"LAK": -8.84, "PBEsol": -8.82}}, {"atom": "Hf304", "place": "5.4 Å into the orthorhombic Hf₀.₅Zr₀.₅O₂ from the electrode's outer plane at interface 2", "bonds_angstrom": {"O292": 2.046, "O328": 2.069, "O284": 2.088, "O318": 2.151, "O291": 2.197, "O281": 2.226, "O320": 2.271}, "bader_charge": 2.73}, {"atom": "O366", "place": "1.3 Å outside the electrode's outer plane at interface 2", "bonds_angstrom": {"Ti9": 2.161, "Ti5": 2.184, "Ti8": 2.197, "Zr339": 2.315, "Zr340": 2.354}, "bader_charge": -1.41, "O 1s shift, eV": {"r²SCAN": -0.42, "LAK": -0.4, "PBEsol": -0.36}, "parts_of_PBEsol's_shift_eV": {"initial_state": 0.18, "final_state": -0.54}, "O 1s binding energy from the Fermi level, eV": {"r²SCAN": 531.36, "LAK": 531.35, "PBEsol": 531.41}}, {"atom": "O320", "place": "4.1 Å into the orthorhombic Hf₀.₅Zr₀.₅O₂ from the electrode's outer plane at interface 2", "bonds_angstrom": {"Hf306": 2.119, "Zr339": 2.127, "Zr344": 2.238, "Hf304": 2.271}, "bader_charge": -1.37, "O 1s shift, eV": {"r²SCAN": -0.04, "LAK": -0.04, "PBEsol": -0.05}, "parts_of_PBEsol's_shift_eV": {"initial_state": -0.08, "final_state": 0.03}, "O 1s binding energy from the Fermi level, eV": {"r²SCAN": 531.74, "LAK": 531.71, "PBEsol": 531.73}, "its_gain_of_electrons_with_the_hole_in_r²SCAN": 0.0}], "with_the_defect": [{"place": "3.8 Å into the orthorhombic Hf₀.₅Zr₀.₅O₂ from the electrode's outer plane at interface 2", "atoms_with_a_hole": [{"atom": "Zr339", "which": "2.1 Å from the defect's centre", "place": "2.8 Å into the orthorhombic Hf₀.₅Zr₀.₅O₂ from the electrode's outer plane at interface 2", "bonds_angstrom": {"O325": 2.056, "O320": 2.085, "O351": 2.157, "O356": 2.219, "O366": 2.238, "O316": 2.385}, "bader_charge": 2.35, "Zr 3d binding energy from the Fermi level, less that of gaseous ZrF₄ from the vacuum, eV": {"r²SCAN": -9.38, "LAK": -9.31, "PBEsol": -9.3}, "its_gain_of_electrons_with_the_hole_in_r²SCAN": 0.83, "change_eV": {"LAK": -0.47, "PBEsol": -0.49}, "parts_of_PBEsol's_change_eV": {"initial_state": -0.37, "final_state": -0.12}}, {"atom": "Hf304", "which": "2.0 Å from the defect's centre", "place": "5.4 Å into the orthorhombic Hf₀.₅Zr₀.₅O₂ from the electrode's outer plane at interface 2", "bonds_angstrom": {"O292": 2.038, "O284": 2.112, "O318": 2.155, "O291": 2.16, "O320": 2.206, "O281": 2.251}, "bader_charge": 2.44}, {"atom": "O366", "which": "2.5 Å from the defect's centre", "place": "1.4 Å outside the electrode's outer plane at interface 2", "bonds_angstrom": {"Ti9": 2.211, "Ti5": 2.215, "Zr340": 2.23, "Zr339": 2.238, "Ti8": 2.283}, "bader_charge": -1.43, "O 1s shift, eV": {"r²SCAN": -0.13, "LAK": -0.13, "PBEsol": -0.06}, "parts_of_PBEsol's_shift_eV": {"initial_state": 0.5, "final_state": -0.56}, "O 1s binding energy from the Fermi level, eV": {"r²SCAN": 531.65, "LAK": 531.62, "PBEsol": 531.71}, "change_eV": {"r²SCAN": 0.3, "LAK": 0.28, "PBEsol": 0.3}, "parts_of_PBEsol's_change_eV": {"initial_state": 0.31, "final_state": -0.01}}, {"atom": "O320", "which": "2.4 Å from the defect's centre", "place": "4.1 Å into the orthorhombic Hf₀.₅Zr₀.₅O₂ from the electrode's outer plane at interface 2", "bonds_angstrom": {"Zr339": 2.085, "Hf306": 2.157, "Hf304": 2.206, "Zr344": 2.276}, "bader_charge": -1.39, "O 1s shift, eV": {"r²SCAN": 0.03, "LAK": 0.03, "PBEsol": 0.04}, "parts_of_PBEsol's_shift_eV": {"initial_state": 0.1, "final_state": -0.06}, "O 1s binding energy from the Fermi level, eV": {"r²SCAN": 531.81, "LAK": 531.78, "PBEsol": 531.81}, "its_gain_of_electrons_with_the_hole_in_r²SCAN": 0.0, "change_eV": {"r²SCAN": 0.08, "LAK": 0.07, "PBEsol": 0.08}, "parts_of_PBEsol's_change_eV": {"initial_state": 0.18, "final_state": -0.1}}], "near_atoms_angstrom": {"Zr340": [-1.48, 0.8, 0.86], "Hf304": [1.06, 0.66, -1.59], "Zr339": [0.95, -1.58, 1.0], "O320": [2.28, -0.68, -0.34], "O366": [-0.5, -0.55, 2.34], "O291": [0.01, -1.06, -2.37], "O327": [-0.52, 2.54, 0.09], "O317": [-2.6, -0.64, -0.22], "O325": [-0.59, -2.63, 0.14], "O318": [2.08, 1.94, -0.19], "O292": [-0.6, 1.55, -2.39], "Hf302": [-1.62, -1.97, -1.55], "O356": [2.31, -0.46, 2.34], "O353": [1.0, 2.18, 2.51], "O314": [-3.01, 1.98, -0.26], "Zr344": [3.48, 0.82, 0.88], "O284": [2.4, -0.35, -2.86]}, "PBEsol's initial-state changes of the near atoms' lines, with no hole, eV": {"Zr340 3d": -0.32, "Hf304 4f": -0.02, "Zr339 3d": -0.37, "O320 1s": 0.18, "O366 1s": 0.31, "O291 1s": 0.1, "O327 1s": 0.14, "O317 1s": 0.1, "O325 1s": 0.05, "O318 1s": 0.03, "O292 1s": 0.02, "Hf302 4f": -0.12, "O356 1s": 0.03, "O353 1s": 0.01, "O314 1s": -0.09, "Zr344 3d": 0.0, "O284 1s": -0.01}}], "agreement_of_the_functionals_on_the_changes": {"margin": 0.1, "all methods": {"on_each_atom's_sign": {"agree": 2, "disagree": 0, "too_close_to_tell": 1}, "on_each_pair's_order": {"agree": 3, "disagree": 0}}, "PBEsol against LAK": {"on_each_atom's_sign": {"agree": 2, "disagree": 0, "too_close_to_tell": 1}, "on_each_pair's_order": {"agree": 3, "disagree": 0}, "mean_difference": 0.00333, "mean_absolute_difference_as_percent_of_the_mean_size": 6.1, "mean_absolute_difference_in_changes_between_atoms_as_percent_of_their_mean_size": 5.3}, "r²SCAN against LAK": {"on_each_atom's_sign": {"agree": 1, "disagree": 0, "too_close_to_tell": 1}, "on_each_pair's_order": {"agree": 1, "disagree": 0}, "mean_difference": 0.015, "mean_absolute_difference_as_percent_of_the_mean_size": 8.6, "mean_absolute_difference_in_changes_between_atoms_as_percent_of_their_mean_size": 4.8}}, "median minutes for one hole on 32 CPUs, with each functional starting from the last one's orbitals": {"PBEsol": 30.6, "r²SCAN": 29.7, "LAK": 25.6}, "run_times": ["single points of the ground state in VASP, in PBEsol, then r²SCAN, then LAK, 2 runs (373 to 374 atoms): 4,223 to 4,543 s each on 32 vCPUs (AMD EPYC).", "single points with a core hole in VASP, in PBEsol, then r²SCAN, then LAK, 17 runs (373 to 374 atoms): 2,725 to 11,080 s each on 32 vCPUs (AMD EPYC, Intel Xeon)."]}